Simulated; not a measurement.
{"material": "amorphous SiO₂/largely crystalline HfO₂ with an oxide layer of 50% Ce and 50% Sc", "family": "dipole layers between amorphous silica and largely crystalline hafnia", "design": {"dopant": "Sc", "codopant": "Ce", "share": 50}, "added_cations_1e14_per_cm2": {"Ce": 3.63, "Sc": 3.63}, "method": "Learned potentials made this structure. NEP89 quenched the two films, and PET-MAD relaxed them, and then, with every mass set to 25 u, melted the middle of the stack at 5000 K, held it at 3200 K for 4.5 ps, cooled it to 1400 K in 9 ps and then to 100 K, and relaxed it. r²SCAN at 500 eV (PAW, Γ point, dipole correction) then relaxed it for up to 12 steps, towards 0.12 eV/Å. Atoms tagged 0 stayed where the potentials put them, and those tagged 2 moved as one body. The undoped stacks' and crystalline oxides' values were calculated beforehand in the DFT code, with the same PAW files. A threshold shift is the vacuum step of a blank, which is the same stack with a layer of HfO₂, less this stack's.", "check_against_measurements": "This method missed its check: for six elements, differences between mean shifts were 0.32 V off, where 0.25 was allowed and predicting no change gives 0.44. That supports a large change's direction, and not its size. The other quantities are unchecked. No measured shift was compared for Ce. Measured with Sc alone, in other stacks: −0.05 V for a whole film of its oxide, with fixed charge taken out (Adachi et al., ECS Transactions 11(4), 157, 2007).", "limits": "There is no silicon channel, gate metal or fixed charge, and the layer was put at the interface by hand. The potentials have no explicit long-range electrostatics. PET-MAD's energies favour large dipoles more than r²SCAN's do, so it probably exaggerates differences between layers. The slab's free faces can set its gap. The melt's height is fixed by an assumed volume for each oxide, which the added thickness mostly repeats.", "note": "This is one small glass. Its step scatters from glass to glass by 0.6 to 1.2 V, depending on the layer, so only the mean of many is a prediction. A state's shares are as the DFT code divides it among the atoms, and another division would give other shares.", "zero_of_the_shifts": "The blank only adds HfO₂ to HfO₂, which should shift nothing, yet its vacuum step lies 0.26 ± 0.05 V from that of the stack with no layer, for an unknown cause. So the zero of these shifts is unsure by about that much, and those from the blank were mostly more negative than the measured ones.", "threshold_shift_of_all_cells_V": {"mean": -0.417, "standard_error": 0.062, "cells": 126, "mean_from_the_stack_with_no_layer": -0.152}, "r2SCAN": {"vacuum_step_hafnia_less_silica_eV": -0.611, "slab_gap_eV": 1.538, "highest_filled_state_shares": {"O": 0.95, "Si": 0.0, "Hf": 0.04, "Sc": 0.0, "Ce": 0.0}, "lowest_empty_state_shares": {"O": 0.04, "Si": 0.0, "Hf": 0.0, "Sc": 0.0, "Ce": 0.95}, "threshold_shift_V": -1.079, "largest_force_left_eV_per_angstrom": 0.118, "dopants": {"Ce": {"effective_coordination_number": 5.27, "oxygen_bond_angstrom": 2.243, "share_of_its_oxygens_on_Si": 0.28, "share_of_its_oxygens_on_Hf": 0.44}, "Sc": {"effective_coordination_number": 5.54, "oxygen_bond_angstrom": 2.096, "share_of_its_oxygens_on_Si": 0.16, "share_of_its_oxygens_on_Hf": 0.63}}, "Si_O_Si_bridges": 45, "oxygens_on_one_Si": 6, "O_O_bonds": 0}, "structure_from_the_learned_potentials": {"cell_angstrom": [10.5, 10.5, 29.0], "elements": "O O O O O O O O O Si O O Si Si O Si Si Si O O O O O O O Si O O O O O Si O O O O O O O O O O Si Si Si O Si O O O Si O O O Si Si O O Si Si Si O Si O Si Si O O Si O Si Si O Hf O O O O O O O Hf Hf O O O Hf Hf O Hf O O O Hf Hf O Hf O O O Hf O O O O O O Hf O O O O Hf O O Hf O Hf Hf O O O O Hf O Hf O O O O O Hf O Hf Hf O Hf Hf O Hf O Hf O O O O Sc O Ce O O O Sc O Sc O O O O Sc Ce Ce O O Ce O", "tags": "1001000100101011101011011101100011011110001100100000001011101111101100002221211212211121211222111111121212112122211111221221121112222212212221221111111111111111111111", "positions_angstrom": [[2.286, 1.591, 10.673], [7.977, 2.748, 6.844], [0.426, 9.484, 7.426], [9.492, 0.222, 17.625], [2.584, 2.646, 5.717], [4.185, 0.449, 6.178], [9.515, 9.741, 5.24], [1.53, 5.567, 9.804], [2.039, 4.202, 7.743], [7.746, 1.691, 8.04], [8.414, 8.131, 11.754], [6.371, 1.012, 7.583], [2.837, 0.788, 9.354], [0.568, 9.525, 5.8], [7.105, 3.696, 11.604], [5.206, 4.805, 9.624], [1.602, 6.228, 11.262], [9.56, 9.828, 8.214], [4.478, 0.693, 9.548], [1.297, 8.131, 5.303], [8.544, 6.135, 10.103], [2.36, 9.737, 9.586], [8.597, 4.931, 5.603], [0.119, 6.552, 11.769], [7.409, 2.091, 9.588], [2.222, 1.032, 12.243], [0.085, 3.268, 6.215], [9.538, 4.428, 17.815], [4.617, 8.863, 10.704], [8.351, 9.051, 7.459], [9.152, 0.88, 8.044], [5.559, 10.349, 6.836], [3.188, 1.64, 13.371], [4.702, 4.443, 13.478], [2.138, 6.81, 7.478], [8.76, 0.306, 11.825], [9.546, 9.385, 9.762], [5.87, 1.486, 11.919], [5.073, 5.626, 11.03], [9.245, 4.48, 8.187], [2.243, 1.184, 7.869], [7.773, 6.522, 7.554], [9.014, 6.611, 11.57], [2.993, 9.024, 10.889], [9.147, 3.828, 6.678], [1.614, 5.299, 5.42], [4.198, 5.576, 12.412], [8.038, 7.598, 5.217], [1.598, 0.23, 5.467], [6.657, 4.666, 8.814], [1.607, 3.85, 6.225], [4.051, 5.562, 8.736], [10.165, 6.702, 6.583], [6.602, 9.758, 5.696], [6.331, 2.514, 10.76], [1.216, 6.734, 6.143], [0.665, 1.046, 12.71], [8.52, 5.544, 12.682], [5.387, 9.812, 9.613], [2.69, 1.112, 6.3], [8.077, 3.977, 12.864], [2.366, 7.611, 11.109], [8.386, 9.544, 10.902], [2.753, 9.952, 12.191], [9.562, 1.165, 12.985], [8.066, 5.465, 8.734], [5.024, 3.25, 10.058], [6.931, 9.785, 10.156], [8.619, 6.443, 6.181], [5.19, 9.317, 8.068], [2.451, 5.576, 8.491], [8.099, 9.102, 5.847], [5.61, 4.024, 21.966], [4.141, 7.525, 23.353], [2.845, 2.278, 23.728], [1.739, 5.768, 20.075], [5.287, 9.274, 23.779], [7.012, 5.789, 20.065], [1.449, 9.256, 16.393], [8.14, 4.026, 21.776], [9.223, 2.445, 16.279], [6.727, 5.774, 22.256], [1.476, 2.278, 22.253], [1.824, 2.295, 20.203], [9.812, 7.543, 18.069], [3.992, 5.966, 15.767], [1.478, 9.276, 22.251], [0.499, 5.84, 18.336], [0.038, 2.274, 23.78], [2.991, 0.61, 19.669], [6.956, 0.375, 17.99], [2.846, 9.279, 23.726], [2.844, 5.78, 23.727], [4.14, 0.524, 23.356], [8.482, 4.077, 19.674], [6.51, 7.817, 14.668], [3.071, 3.968, 19.659], [4.256, 9.286, 19.96], [4.268, 5.785, 19.774], [4.42, 4.019, 17.94], [5.645, 9.268, 18.537], [2.89, 7.526, 21.768], [9.128, 0.536, 14.391], [5.285, 5.774, 23.778], [1.837, 7.561, 18.232], [8.095, 5.777, 23.732], [6.923, 2.103, 20.033], [8.112, 0.845, 16.094], [0.36, 4.027, 21.966], [6.963, 9.354, 20.126], [0.361, 7.527, 21.965], [0.039, 9.276, 23.779], [9.391, 7.526, 23.358], [7.286, 4.022, 14.291], [9.559, 5.8, 19.93], [5.797, 5.818, 18.341], [1.472, 2.328, 16.048], [0.475, 9.289, 18.296], [4.139, 4.024, 23.356], [8.141, 0.526, 21.774], [9.505, 9.346, 19.837], [8.097, 2.278, 23.733], [8.142, 7.525, 21.774], [5.692, 2.249, 18.301], [4.092, 2.339, 15.755], [6.728, 2.276, 22.258], [6.915, 7.624, 18.274], [4.407, 7.648, 17.925], [6.974, 3.96, 18.33], [2.89, 0.526, 21.77], [5.612, 0.526, 21.966], [9.393, 0.525, 23.357], [0.362, 0.526, 21.962], [1.476, 5.778, 22.252], [3.174, 7.514, 19.716], [5.287, 2.275, 23.783], [6.728, 9.276, 22.256], [8.36, 0.524, 19.578], [5.614, 7.525, 21.965], [9.39, 4.025, 23.36], [8.096, 9.278, 23.731], [8.429, 7.552, 19.639], [2.888, 4.026, 21.772], [0.038, 5.776, 23.781], [9.184, 2.775, 12.874], [4.274, 2.26, 19.769], [5.756, 5.922, 14.75], [3.834, 9.146, 15.28], [2.651, 0.523, 16.032], [6.675, 2.344, 16.345], [1.707, 9.329, 20.053], [6.622, 5.581, 16.465], [0.174, 2.355, 17.716], [4.351, 0.436, 17.943], [7.907, 3.993, 16.419], [6.333, 0.344, 14.678], [1.675, 3.978, 18.158], [4.546, 6.964, 13.168], [1.434, 5.892, 16.373], [2.816, 7.572, 16.391], [5.382, 2.234, 14.031], [5.326, 9.048, 13.754], [1.602, 0.664, 18.154], [2.576, 5.339, 12.211], [2.775, 4.188, 16.105], [9.466, 2.273, 19.464]]}, "structure_after_r2SCAN": {"cell_angstrom": [10.5, 10.5, 29.0], "elements": "O O O O O O O O O Si O O Si Si O Si Si Si O O O O O O O Si O O O O O Si O O O O O O O O O O Si Si Si O Si O O O Si O O O Si Si O O Si Si Si O Si O Si Si O O Si O Si Si O Hf O O O O O O O Hf Hf O O O Hf Hf O Hf O O O Hf Hf O Hf O O O Hf O O O O O O Hf O O O O Hf O O Hf O Hf Hf O O O O Hf O Hf O O O O O Hf O Hf Hf O Hf Hf O Hf O Hf O O O O Sc O Ce O O O Sc O Sc O O O O Sc Ce Ce O O Ce O", "tags": "1001000100101011101011011101100011011110001100100000001011101111101100002221211212211121211222111111121212112122211111221221121112222212212221221111111111111111111111", "positions_angstrom": [[2.258, 1.518, 10.671], [7.977, 2.748, 6.844], [0.426, 9.484, 7.426], [9.11, 0.567, 17.436], [2.584, 2.646, 5.717], [4.185, 0.449, 6.178], [9.515, 9.741, 5.24], [1.484, 5.422, 9.78], [2.039, 4.202, 7.743], [7.746, 1.691, 8.04], [8.41, 8.167, 11.725], [6.371, 1.012, 7.583], [2.863, 0.799, 9.325], [0.568, 9.525, 5.8], [7.122, 3.792, 11.513], [5.221, 4.861, 9.629], [1.613, 6.258, 11.139], [9.56, 9.828, 8.214], [4.507, 0.777, 9.495], [1.297, 8.131, 5.303], [8.579, 6.179, 10.066], [2.43, 9.737, 9.455], [8.597, 4.931, 5.603], [0.19, 6.77, 11.655], [7.386, 2.11, 9.574], [2.17, 0.894, 12.2], [0.085, 3.268, 6.215], [9.265, 4.923, 17.585], [4.633, 9.016, 10.716], [8.351, 9.051, 7.459], [9.152, 0.88, 8.044], [5.559, 10.349, 6.836], [3.271, 1.362, 13.278], [4.789, 4.967, 13.487], [2.138, 6.81, 7.478], [8.807, 0.336, 11.786], [9.566, 9.382, 9.756], [5.879, 1.571, 11.928], [5.124, 5.785, 10.972], [9.245, 4.48, 8.187], [2.243, 1.184, 7.869], [7.773, 6.522, 7.554], [9.072, 6.689, 11.511], [2.996, 8.971, 10.744], [9.147, 3.828, 6.678], [1.614, 5.299, 5.42], [4.2, 5.935, 12.308], [8.038, 7.598, 5.217], [1.598, 0.23, 5.467], [6.657, 4.666, 8.814], [1.607, 3.85, 6.225], [4.051, 5.562, 8.736], [10.165, 6.702, 6.583], [6.602, 9.758, 5.696], [6.33, 2.567, 10.75], [1.216, 6.734, 6.143], [0.676, 1.043, 12.808], [8.675, 5.573, 12.605], [5.417, 9.894, 9.584], [2.69, 1.112, 6.3], [8.175, 4.023, 12.717], [2.512, 7.489, 10.651], [8.402, 9.575, 10.885], [2.513, 9.764, 12.073], [9.549, 1.262, 12.921], [8.066, 5.465, 8.734], [5.002, 3.326, 10.105], [6.956, 9.846, 10.129], [8.619, 6.443, 6.181], [5.19, 9.317, 8.068], [2.451, 5.576, 8.491], [8.099, 9.102, 5.847], [5.305, 4.552, 21.71], [3.835, 8.053, 23.097], [2.539, 2.806, 23.472], [1.446, 6.294, 19.826], [4.982, 9.802, 23.522], [6.709, 6.312, 19.804], [1.126, 9.783, 16.151], [7.834, 4.554, 21.52], [8.941, 2.849, 16.197], [6.421, 6.302, 22.0], [1.171, 2.805, 21.997], [1.497, 2.83, 19.917], [9.493, 8.053, 17.826], [3.67, 6.56, 15.598], [1.172, 9.804, 21.995], [0.187, 6.367, 18.106], [-0.267, 2.802, 23.524], [2.666, 1.138, 19.409], [6.621, 0.919, 17.792], [2.54, 9.807, 23.47], [2.538, 6.308, 23.471], [3.835, 1.052, 23.1], [8.187, 4.578, 19.443], [6.192, 8.512, 14.464], [2.785, 4.5, 19.417], [3.956, 9.828, 19.716], [3.98, 6.307, 19.501], [4.124, 4.524, 17.675], [5.317, 9.793, 18.288], [2.585, 8.054, 21.512], [8.97, 0.825, 14.34], [4.98, 6.302, 23.522], [1.512, 8.077, 18.004], [7.789, 6.305, 23.476], [6.636, 2.642, 19.808], [7.845, 1.267, 15.953], [0.055, 4.555, 21.71], [6.66, 9.859, 19.863], [0.056, 8.055, 21.709], [-0.267, 9.804, 23.522], [9.086, 8.054, 23.102], [7.408, 3.948, 14.125], [9.254, 6.314, 19.688], [5.514, 6.324, 18.091], [1.188, 2.873, 15.815], [0.157, 9.791, 18.068], [3.834, 4.552, 23.1], [7.835, 1.054, 21.518], [9.219, 9.834, 19.654], [7.791, 2.806, 23.477], [7.836, 8.053, 21.518], [5.406, 2.769, 18.103], [3.743, 2.892, 15.411], [6.422, 2.804, 22.002], [6.596, 8.138, 18.007], [4.087, 8.19, 17.692], [6.684, 4.474, 18.1], [2.585, 1.054, 21.514], [5.307, 1.054, 21.71], [9.088, 1.053, 23.101], [0.056, 1.054, 21.706], [1.17, 6.306, 21.996], [2.874, 8.044, 19.468], [4.982, 2.803, 23.527], [6.423, 9.804, 22.0], [8.062, 1.007, 19.366], [5.309, 8.053, 21.709], [9.085, 4.553, 23.104], [7.79, 9.806, 23.475], [8.115, 8.067, 19.391], [2.582, 4.554, 21.516], [-0.268, 6.304, 23.525], [9.316, 2.862, 12.603], [3.965, 2.783, 19.538], [5.396, 6.691, 14.667], [3.535, 9.623, 15.104], [2.371, 1.031, 15.767], [6.339, 2.85, 16.154], [1.414, 9.858, 19.797], [6.398, 6.035, 16.19], [-0.035, 2.912, 17.563], [4.009, 0.974, 17.675], [7.68, 4.442, 16.209], [6.112, 0.815, 14.641], [1.397, 4.524, 17.909], [4.355, 7.424, 12.903], [1.113, 6.412, 16.126], [2.449, 8.113, 16.164], [5.338, 2.731, 13.996], [4.974, 9.72, 13.519], [1.261, 1.185, 17.898], [2.596, 5.498, 12.188], [2.478, 4.718, 15.878], [9.16, 2.76, 19.219]]}, "run_times": ["melt and quench of 2 cells with the learned potential PET-MAD, 64 runs (166 atoms): 2,159 to 4,455 s each on 4 vCPUs (AMD EPYC, Intel Xeon).", "r²SCAN relaxation, 127 runs (166 atoms): 387 to 5,953 s each on 16 vCPUs (AMD EPYC, Intel Xeon).", "HSE06 single point, 4 runs (166 atoms): 468 to 1,099 s each on 16 vCPUs (AMD EPYC, Intel Xeon)."]}